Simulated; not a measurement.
{"formula": "Pd4InSn12", "space_group": "Im-3", "property": "Bader charges", "method": {"name": "r²SCAN, with Bader's analysis of the density", "program": "our DFT code", "known_error": "In our tests on over 100 crystals, our DFT code's and VASP's mean charges of an element differed by 0.01 e in the median, and by about 0.3 e at most, in perchlorates, where our DFT code's match a calculation with all the electrons."}, "notes": ["A Bader charge is not an oxidation state: in a salt it's usually smaller, and in an alloy it also counts how the atoms share the space.", "Our own script averages the atoms' charges, and gives any maximum of the density on a bond between two like atoms of a non-metal or metalloid to those atoms.", "Electrons between the atoms, as in an electride, count as an atom's unless the density has a maximum there.", "The values leave out spin–orbit coupling.", "The remaining notes are on the crystal's structure and ground state.", "r²SCAN puts grey tin, the reference for Sn, about 0.1 eV per atom too far below white tin, the metal (against the real difference in Mehl et al., arXiv:2010.07168). So a metal's formation energy can be about 0.1 eV too high for each Sn atom, as our fit to measured intermetallics also finds, with a wide scatter. That changes its energy above the hull only where elemental Sn is a competing phase."], "values": {"mean_charges_e": {"Pd": -0.85, "In": 0.33, "Sn": 0.26}, "mean_basin_volumes_Å3": {"Pd": 21.8, "In": 27.6, "Sn": 26.0}}, "structure": {"cell": {"a": 9.486}, "sites": [["Pd", "8c", 0.25, 0.25, 0.25], ["In", "2a", 0, 0, 0], ["Sn", "24g", 0, 0.1581, 0.3407]], "relaxed_in": "r²SCAN", "starting_structure": "a calculated one from the Alexandria database"}, "ground_state": {"method": "r²SCAN", "program": "our DFT code", "energy_above_hull_meV_per_atom": 98, "magnetic_order": "none"}, "run_times": {"this_property": ["Our DFT code, r²SCAN single point with Bader charges (17 atoms, 6×6×6 k-mesh): 64 s on 4 vCPUs (Intel Xeon)."]}}